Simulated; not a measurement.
{"material": "Pm-3m ScAl₃(110) on Cmcm ScGe(010)", "family": "joints between two conductors", "design": {"substrate": "ScGe", "film": "ScAl3", "fit": 1}, "method": "One abrupt interface between two stoichiometric slabs in vacuum, at 0 K, with the film strained to the substrate. Indices are on the axes of each space group's standard setting. Each crystal was relaxed beforehand in r²SCAN+rVV10 in VASP. The learned potential PET-MAD ranked its faces and endings, and with D3 chose the arrangement, and but for magnetic metals and some other magnets set the film's thinning and inner displacements and each slab's far face, which DFT holds as they are. r²SCAN+rVV10 in our DFT code (PAW, 480 eV, dipole correction) relaxed up to 6 Å on each side of the interface, and the same atoms of each slab alone, for up to three pairs of endings. The values are those of the pair with the highest work of separation less the cost of its two cuts, which is the potential's less what the bare slabs gain in DFT.", "check_against_measurements": {"summary": "The works were compared with published values for 30 pairs. The 6 pairs of solid elements, whose values rest on estimated surface energies, were 0.27 J/m² off (root mean square), but the 24 of a metal on a carbide, nitride or boride, mostly measured as liquid drops and then raised by 28% (the median by which the solid metals' calculated surface energies exceed their liquids' measured surface tensions), were 1.3 J/m² too high on average, and their differences hardly beat predicting none (1.15 against 1.26 J/m²). The work functions of 41 faces, nearly all of elements, were 0.31 eV off, and 0.11 eV too low on average. Works between other compounds, and the distance, are unchecked. About a fifth of the library was added after this comparison: most of its magnets, ordered alloys and semimetals, every crystal of over 24 atoms, and those with Pr, Nd or a noble gas.", "properties": {"work of separation": {"bar": "missed, with an error in a change of 1.18 J/m², against a bar of 0.45 and 1.44 for predicting no change", "least_change_taken_as_resolved": "1.45 J/m²"}, "contact potential": {"bar": "missed, with an error in a change of 0.41 eV, against a bar of 0.30 and 0.82 for predicting no change", "least_change_taken_as_resolved": "0.45 eV"}}}, "warnings": ["Nothing tests how far the two crystals would react in time, or whether this interface could be grown. Other faces, endings or oxygen contents can give very different values."], "substrate": {"formula": "ScGe", "space_group": "Cmcm", "lattice_lengths_A": [4.009, 10.064, 3.758], "face": "(010)", "cells_in_the_ending": 1, "outer_planes_before_relaxing": "Sc, Ge at 0.5 Å, Ge at 2.3 Å, Sc at 2.7 Å", "on_the_relaxed_bare_face": "each element's outermost atom lies at a depth of 0.0 Å for Sc and 0.2 Å for Ge", "bare_work_function_eV": 2.85}, "film": {"formula": "ScAl3", "space_group": "Pm-3m", "lattice_lengths_A": [4.079, 4.079, 4.079], "face": "(110)", "cells_in_the_ending": 1, "outer_planes_before_relaxing": "Al₂, ScAl at 1.4 Å, Al₂ at 2.9 Å", "on_the_relaxed_bare_face": "each element's outermost atom lies at a depth of 0.0 Å for Al and 1.5 Å for Sc", "note": "The lattice lengths are the unstrained crystal's, and the bare levels the strained film's.", "bare_work_function_eV": 4.12}, "fit": "2 cells of ScAl₃(110) on 3 of ScGe(010), with [001] along [100], in 45.2 Å² and 68 atoms; the film is strained by −1.7% and −2.3% in the plane and +1.2% along its normal", "values": {"work_of_separation_J_per_m2": 2.25, "shortest_distance_across_A": 2.56, "contact_potential_eV": 1.27}, "standard_errors": {"work_of_separation_J_per_m2": 0.05, "contact_potential_eV": 0.3, "shortest_distance_across_A": 0.01}, "definitions": {"work_of_separation_J_per_m2": "The energy to part the interface into two relaxed slabs, with the film still strained.", "shortest_distance_across_A": "The shortest distance between an atom of the substrate and one of the film.", "contact_potential_eV": "The film's work function less the substrate's, on the bare faces that join.", "standard_errors": "Rough allowances for tied endings, a field in a slab, charge in r²SCAN's bands or a semimetal's gap on the k-mesh. They aren't statistical, and leave out the method's own error."}, "search": ["the learned potential PET-MAD, with D3's dispersion, relaxed 32 placings of 2 pairs of endings, and has a work of separation of 2.45 J/m² for this one", "ScGe ends, before relaxing and in one cell of its face, in Sc, Ge at 0.5 Å, Ge at 2.3 Å, Sc at 2.7 Å", "ScAl₃ ends, before relaxing and in one cell of its face, in Al₂, ScAl at 1.4 Å, Al₂ at 2.9 Å"], "other_endings": ["in the same DFT with ScAl₃ ending in ScAl, Al₂ at 1.4 Å, ScAl at 2.9 Å, which ranks 0.09 J/m² behind: contact potential +0.68 eV and work of separation 2.15 J/m², with a bare work function of 3.53 eV for ScAl₃ and Al–Ge nearest across (its joined cell's furthest atom, of Al, moved 0.18 Å)", "another pair of endings ties with the first, in this ranking or in the potential's alone, so its values could have come first"], "bonding": "shortest distance across 2.56 Å (Al–Ge, the film's atom first); contacts within 1.17 times their covalent radii and 0.7 Å of both atoms' shortest: Al–Ge 8.9 per nm² at 2.56–2.73 Å, Al–Sc 19.9 per nm² at 2.90–3.10 Å, Sc–Sc 4.4 per nm² at 3.51 Å", "structure": {"cell_A": [[0.0, 4.009, 0.0], [-11.275, 0.0, 0.0], [0.0, 0.0, 38.4]], "symbols": "Sc Ge Ge Sc Sc Ge Ge Sc Sc Ge Ge Sc Sc Ge Ge Sc Sc Ge Ge Sc Sc Ge Ge Sc Sc Ge Ge Sc Sc Ge Ge Sc Sc Ge Ge Sc Sc Al Al Al Sc Al Al Al Sc Al Al Al Sc Al Al Al Sc Al Al Al Sc Al Al Al Sc Al Al Al Sc Al Al Al", "substrate_atoms": 36, "positions_from_the_learned_potential_A": [[-4.71, 0.0, 6.81], [-6.59, 2.01, 7.04], [-4.71, 2.0, 8.94], [-6.58, 0.0, 9.41], [-4.7, 2.0, 11.68], [-6.58, 0.0, 12.15], [-4.7, 4.01, 13.96], [-6.58, 2.0, 14.43], [-4.7, 0.0, 16.82], [-6.56, 2.01, 17.14], [-4.7, 2.0, 19.19], [-6.67, 4.01, 19.52], [-0.95, 0.0, 6.81], [-2.83, 2.01, 7.04], [-0.95, 2.0, 8.94], [-2.83, 0.0, 9.41], [-0.94, 2.0, 11.68], [-2.82, 0.0, 12.15], [-0.94, 4.01, 13.96], [-2.82, 2.0, 14.43], [-0.96, 4.01, 16.7], [-2.84, 2.01, 17.14], [-0.9, 2.0, 18.82], [-2.72, 4.01, 19.52], [-8.47, 0.0, 6.81], [-10.35, 2.01, 7.04], [-8.46, 2.0, 8.94], [-10.34, 0.0, 9.41], [-8.46, 2.0, 11.68], [-10.34, 0.0, 12.15], [-8.46, 4.01, 13.96], [-10.34, 2.0, 14.43], [-8.44, 0.0, 16.7], [-10.34, 2.01, 17.13], [-8.49, 2.0, 18.83], [-10.34, 4.01, 19.66], [-4.7, 0.0, 31.59], [-1.88, 4.01, 31.54], [-3.28, 2.0, 30.14], [-0.48, 2.01, 30.14], [-1.88, 4.01, 28.58], [-4.7, 0.0, 28.66], [-0.46, 2.0, 27.19], [-3.3, 2.0, 27.19], [-4.7, 4.01, 25.7], [-1.88, 0.0, 25.73], [-3.3, 2.0, 24.28], [-0.46, 2.0, 24.27], [-1.87, 0.0, 22.89], [-4.7, 0.0, 22.62], [-0.53, 2.0, 21.34], [-3.29, 2.0, 21.51], [-10.34, 0.0, 31.59], [-7.52, 4.01, 31.54], [-8.92, 2.0, 30.14], [-6.11, 2.01, 30.14], [-7.52, 4.01, 28.58], [-10.34, 0.0, 28.66], [-6.1, 2.0, 27.19], [-8.94, 2.0, 27.19], [-10.34, 4.01, 25.7], [-7.52, 0.0, 25.73], [-8.94, 2.0, 24.26], [-6.1, 2.0, 24.29], [-7.54, 4.01, 22.89], [-10.34, 4.01, 22.68], [-6.12, 2.0, 21.51], [-8.87, 2.0, 21.34]], "relaxed_positions_A": [[-4.71, 0.0, 6.81], [-6.59, 2.01, 7.04], [-4.71, 2.0, 8.94], [-6.58, 0.0, 9.41], [-4.7, 2.0, 11.68], [-6.58, 0.0, 12.15], [-4.7, 4.01, 13.96], [-6.58, 2.0, 14.43], [-4.7, -0.0, 16.83], [-6.56, 2.0, 17.17], [-4.7, 2.0, 19.2], [-6.67, 4.01, 19.53], [-0.95, 0.0, 6.81], [-2.83, 2.01, 7.04], [-0.95, 2.0, 8.94], [-2.83, 0.0, 9.41], [-0.94, 2.0, 11.68], [-2.82, 0.0, 12.15], [-0.94, 4.01, 13.96], [-2.82, 2.0, 14.43], [-0.95, 4.01, 16.68], [-2.84, 2.0, 17.17], [-0.91, 2.0, 18.82], [-2.72, 4.01, 19.53], [-8.47, 0.0, 6.81], [-10.35, 2.01, 7.04], [-8.46, 2.0, 8.94], [-10.34, 0.0, 9.41], [-8.46, 2.0, 11.68], [-10.34, 0.0, 12.15], [-8.46, 4.01, 13.96], [-10.34, 2.0, 14.43], [-8.44, -0.0, 16.68], [-10.34, 2.0, 17.12], [-8.49, 2.0, 18.82], [-10.34, 4.01, 19.64], [-4.7, 0.0, 31.67], [-1.88, 4.01, 31.62], [-3.28, 2.01, 30.22], [-0.48, 2.01, 30.22], [-1.88, 4.01, 28.66], [-4.7, 0.0, 28.74], [-0.46, 2.0, 27.27], [-3.3, 2.0, 27.27], [-4.7, 4.01, 25.77], [-1.87, -0.0, 25.79], [-3.29, 2.0, 24.35], [-0.46, 2.0, 24.32], [-1.87, -0.0, 22.93], [-4.7, -0.0, 22.74], [-0.54, 2.0, 21.36], [-3.29, 2.0, 21.55], [-10.34, 0.0, 31.67], [-7.52, 4.01, 31.62], [-8.92, 2.01, 30.22], [-6.11, 2.01, 30.22], [-7.52, 4.01, 28.66], [-10.34, 0.0, 28.74], [-6.1, 2.0, 27.27], [-8.94, 2.0, 27.27], [-10.34, 4.01, 25.77], [-7.53, -0.0, 25.79], [-8.94, 2.0, 24.32], [-6.11, 2.0, 24.35], [-7.53, 4.01, 22.93], [-10.34, 4.01, 22.74], [-6.11, 2.0, 21.55], [-8.86, 2.0, 21.36]], "largest_force_eV_per_A": 0.008}, "run_times": ["structure search with the learned potential PET-MAD and D3 (68 atoms): 106 s on 16 vCPUs (AMD EPYC).", "r²SCAN+rVV10 relaxation of a slab in our DFT code, 5 runs (32 to 68 atoms): 24 to 129 s each on 16 vCPUs (AMD EPYC, Intel Xeon).", "r²SCAN+rVV10 single point of a slab in our DFT code, 5 runs (32 to 68 atoms): 25 to 116 s each on 16 vCPUs (Intel Xeon)."]}